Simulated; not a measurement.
{"formula": "SrRhPuO6", "space_group": "P-31c", "property": "relaxed structure and formation energy", "method": {"name": "r²SCAN+U (U = 1 eV on Pu)", "program": "dft", "known_error": "On 18 oxides and halides of Np and Pu in our tests, each left out of the fit of its elements' energies, it missed measured formation enthalpies by 0.04 eV per atom on average, but, partly against estimated enthalpies, it put some halides 0.05 to 0.27 too low."}, "notes": ["A learned potential took the relaxation's first steps, and DFT finished it. No distortion of lower symmetry was looked for, except any that an order of spins or orbitals brings, so the crystal may be unstable against one.", "The values with spin–orbit coupling rest on a further run, with no atom moved and the spins started along c. All the others leave it out.", "The hull is built from a list of measured and predicted phases of these elements, in the same method. Most of those were relaxed by a learned potential and then loosely by DFT, which in a few left the potential's cell as it was.", "The energies of the metals with a U, and of O₂, F₂ and Cl₂, each have a shift that is fitted to measured formation enthalpies.", "The density takes Pu's mass number as 244.", "The formation energy is relative to fcc Sr (ferromagnetic in r²SCAN, unlike the real metal; the moments lower that metal by about 8 meV per Sr atom), fcc Rh, Pu's fitted energy and O₂'s fitted energy.", "Our list of phases has no other structure of this formula, so none was compared.", "The moments on plutonium are the spins alone, without the orbital moment, which opposes the spin and is usually as large or larger. The real moments on plutonium, and their order, may be quite different, or they may vanish.", "Plutonium has no stable isotope, so this crystal is radioactive.", "The formation energy isn't corrected for spin–orbit coupling.", "In our tests on NpO₂ and PuO₂, the gap in r²SCAN+U was 0.9 to 1.4 eV too narrow (against the measured gaps in McCleskey et al., J. Appl. Phys. 113, 013515, 2013).", "With spin–orbit coupling a gap in r²SCAN+U is usually too narrow, so it needn't be nearer the real one than the gap without.", "r²SCAN+U can choose the wrong magnetic order, or give one to a crystal that really has none."], "caution": "Some of these results are doubtful; see the notes after them.", "structure": {"cell": {"a": 5.223, "c": 11.17}, "sites": [["Sr", "2b", 0, 0, 0], ["Rh", "2c", "1/3", "2/3", 0.25], ["Pu", "2d", "2/3", "1/3", 0.25], ["O", "12i", 0.0022, 0.3592, 0.1489]], "relaxed_in": "r²SCAN+U (U = 1 eV on Pu)", "before_relaxation": {"source": "a calculated one from the Alexandria database", "space_group": "P-31c", "cell": {"a": 5.276, "c": 11.267}, "sites": [["Sr", "2b", 0, 0, 0], ["Rh", "2c", "1/3", "2/3", 0.25], ["Pu", "2d", "2/3", "1/3", 0.25], ["O", "12i", 0.0009, 0.3597, 0.1482]]}}, "values": {"formation_energy_eV_per_atom": -2.234, "energy_above_hull_meV_per_atom": 111, "band_gap_eV": 0.81, "gap_is_direct": false, "least_direct_gap_eV": 0.93, "density_g_per_cm3": 6.68, "volume_Å3_per_atom": 14.66, "magnetic_order": "antiferromagnetic", "kind_of_order_is_decided_in_this_method": false, "net_moment_μB_per_formula_unit": 0.0, "band_gap_with_spin_orbit_eV": 0.7, "dimensions_of_bonding": 3, "is_polar": false, "nearest_neighbours_Å": {"Rh–O": 2.02, "Pu–O": 2.03, "Sr–O": 2.5}, "neighbours": {"Sr": "6 O at 2.50 Å [SrO₆ octahedron, angles 81 to 99°]", "Rh": "6 O at 2.02 Å [RhO₆ octahedron, angles 84 to 93°]", "Pu": "6 O at 2.03 Å [PuO₆ octahedron, angles 83 to 93°]", "O": "1 Rh at 2.02 Å, 1 Pu at 2.03 Å and 1 Sr at 2.50 Å"}, "shortest_distances_of_other_pairs_Å": {"Rh–Pu": 3.02}, "lowest_mixture_of_other_formulas": [{"formula": "SrPuO4", "space_group": "Pbcm", "share_of_atoms": 0.667, "formation_energy_eV_per_atom": -2.991, "structure_is_by_analogy": true}, {"formula": "RhO2", "space_group": "P4_2/mnm", "share_of_atoms": 0.333, "formation_energy_eV_per_atom": -1.055, "structure_is_from": "the Materials Project"}], "energy_above_that_mixture_meV_per_atom": 111}, "notes_on_the_results": {"notes": ["Through its 6 O, Sr shares corners with 6 Rh and 6 Pu. Through its 6 O, Rh shares edges with 3 Pu, and corners with 6 Sr. Through its 6 O, Pu shares edges with 3 Rh, and corners with 6 Sr.", "The magnetic order is undecided, since the lowest states are too close to rank with confidence.", "Occupations of the f shells' natural orbitals, out of 1 for each spin, with U = 1 eV on Pu: Pu, majority 0.99, 0.57 × 2, 0.49, 0.25 × 2, 0.24 and minority 0.34 × 2, 0.32, 0.17 × 3, 0.01. These 5f orbitals are found without spin–orbit coupling, which would mix them, so the real states are combinations of them.", "The electrons with a U may settle in several states, and this is the lowest that a search found in this cell.", "The band gap is indirect, from Γ to M. The least direct gap lies at a point near k = (0.27, 0.14, 0.44). Here k is in the reciprocal axes of the conventional cell."]}, "run_times": {"relaxation_and_ground_state": ["The learned potential PET-OMat, first guess at the structure, which DFT may not use (18 atoms): 9 s on 4 vCPUs (AMD EPYC).", "r²SCAN+U single point, 9 runs (18 atoms): from 21 s (75 k-points, light settings) to 79 s (75 k-points, spin-polarised, light settings) on 4 vCPUs (Intel Xeon), summing to 9.0 min.", "r²SCAN+U single point, 8 runs (spin-polarised): from 11 s (36 atoms, 48 k-points, light settings) to 83 s (36 atoms, 54 k-points, light settings) on 16 vCPUs, summing to 6.9 min.", "r²SCAN+U search for the lowest filling of the orbitals, 2 runs (18 atoms, 12 k-points, spin-polarised, light settings): 41 s to 3.7 min each on 4 vCPUs (Intel Xeon).", "r²SCAN+U relaxation (18 atoms, 75 k-points, spin-polarised, 4 steps): 85 s on 16 vCPUs (Intel Xeon).", "r²SCAN+U single point with band energies, 3 runs (18 atoms, spin-polarised): from 16 s (75 k-points, bands at 12 k-points) to 83 s (196 k-points, bands at 70 k-points) on 16 vCPUs, summing to 2.1 min.", "r²SCAN+U+SOC single point with band energies, 2 runs (18 atoms, 75 k-points): 73 s (bands at 12 k-points) and 19 min (with a search for the band edges over many further k-points) on 16 vCPUs.", "Together these used 9.1 vCPU-hours."]}}